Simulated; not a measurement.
{"formula": "SrPd3Al2", "space_group": "P6/mmm", "property": "Bader charges", "method": {"name": "r²SCAN, with Bader's analysis of the density", "program": "our DFT code", "known_error": "In our tests on over 100 crystals, our DFT code's and VASP's mean charges of an element differed by 0.01 e in the median, and by about 0.3 e at most, in perchlorates, where our DFT code's match a calculation with all the electrons."}, "notes": ["A Bader charge is not an oxidation state: in a salt it's usually smaller, and in an alloy it also counts how the atoms share the space.", "Our own script averages the atoms' charges, and gives any maximum of the density on a bond between two like atoms of a non-metal or metalloid to those atoms.", "Electrons between the atoms, as in an electride, count as an atom's unless the density has a maximum there."], "structure": {"cell": {"a": 5.712, "c": 3.919}, "sites": [["Sr", "1a", 0, 0, 0], ["Pd", "3g", 0.5, 0, 0.5], ["Al", "2c", "1/3", "2/3", 0]], "relaxed_in": "r²SCAN", "starting_structure": "a calculated one from the Open Quantum Materials Database"}, "values": {"mean_charges_e": {"Sr": 1.39, "Pd": -1.49, "Al": 1.54}, "mean_basin_volumes_Å3": {"Sr": 18.5, "Pd": 24.8, "Al": 8.8}}, "ground_state": {"method": "r²SCAN", "program": "our DFT code", "energy_above_hull_meV_per_atom": 0, "magnetic_order": "none"}, "run_times": {"this_property": ["Our DFT code, r²SCAN single point with Bader charges (6 atoms, 1,053 k-points): 16 s on 4 vCPUs (AMD EPYC)."]}}